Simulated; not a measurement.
{"formula": "La3NbO7", "space_group": "Pnma", "property": "surface energy and band edges", "of": {"face": "(0 1 0)", "termination": "La, with 2 O at 1.06 Å beneath it as cut"}, "method": {"name": "r²SCAN on a slab, with HSE06 for the band edges that are marked so", "program": "dft", "known_error": "In our tests on ten faces, ionisation energies were on average 0.4 eV off in HSE06 and 0.8 in r²SCAN, and up to 1.1 and 1.7 too low (MgO), and seven faces' affinities 0.3 and 0.4 eV off on average, and up to 0.9 and 1.2; the surface energy is untested."}, "notes": ["The cut breaks 20.1 La–O (2.36 to 2.52 Å) bonds per nm², for the two new faces together.", "The slab is bare and stoichiometric. A learned potential (PET-OMat) chose its cut and starting positions, from which r²SCAN relaxed it, with its middle held. A reconstruction may have been missed.", "The remaining notes are on the crystal's structure and ground state.", "In a wide-gap oxide of Ti, V, Nb, Ta, Mo or W, the gap in r²SCAN is typically 0 to 15% below the measured edge of absorption, by our tests."], "caution": "Some of these results are doubtful; see the notes after them.", "values": {"surface_energy_J_per_m2": 1.42, "ionisation_energy_eV": 3.27, "electron_affinity_eV": -0.19, "ionisation_energy_hse06_eV": 3.84, "electron_affinity_hse06_eV": -0.65, "tensile_surface_stress_averaged_over_directions_N_per_m": -0.6, "outer_atoms_move_out_from_slab_middle_A": {"La": -0.3}}, "structure": {"cell": {"a": 7.763, "b": 11.172, "c": 7.681}, "sites": [["La", "4c", 0.0077, 0.25, 0.2191], ["La", "8d", 0.2491, 0.524, 0.0488], ["Nb", "4c", 0.506, 0.25, 0.752], ["O", "4c", 0.246, 0.25, 0.6804], ["O", "8d", 0.0332, 0.1291, 0.9472], ["O", "8d", 0.0399, 0.6189, 0.4108], ["O", "8d", 0.2534, 0.1187, 0.2745]], "relaxed_in": "r²SCAN", "starting_structure": "a measured one from the Crystallography Open Database", "slab": {"atoms": 88, "thickness_A": 22.3, "surface_cell": {"a": 7.68, "b": 7.76, "gamma": 90.0}}}, "ground_state": {"method": "r²SCAN", "program": "dft", "energy_above_hull_meV_per_atom": 0, "magnetic_order": "none"}, "notes_on_the_results": {"notes": ["The slab's lowest empty level lies 0.6 eV below the crystal's conduction band. It isn't counted as a state of the face, since it is bound by under 0.7 eV, if at all, and so probably spreads into the vacuum.", "The surface stress isn't converged with thickness: a thinner slab gives -0.8 N/m."]}, "run_times": {"this_property": ["The learned potential PET-OMat, first guess at the structure, which DFT may not use (44 atoms): 11 s on 4 vCPUs (AMD EPYC).", "The learned potential PET-OMat, screening and relaxations of candidate slabs, 4 runs: from 2.0 min (at most 128 atoms, 1 face) to 13 min (at most 200 atoms, 7 faces) on 16 vCPUs (AMD EPYC), summing to 24 min.", "r²SCAN relaxation in a fixed cell, 6 runs (cell with vacuum): from 25 s (44 atoms, 9 k-points, 8 steps) to 3.9 min (132 atoms, 6 k-points, 10 steps) on 16 vCPUs (AMD EPYC), summing to 11 min.", "r²SCAN single point, 9 runs: from 12 s (44 atoms, 3×3×3 k-mesh) to 1.7 min (132 atoms, 6 k-points, cell with vacuum) on 16 vCPUs (AMD EPYC), summing to 6.7 min.", "r²SCAN single point, 3 runs (44 atoms): from 36 s (4 k-points, cell with vacuum) to 46 s (24 k-points) on 4 vCPUs (AMD EPYC), summing to 2.0 min.", "r²SCAN single point with band energies, 3 runs (cell with vacuum): from 70 s (88 atoms, 9 k-points, bands at 16 k-points) to 3.1 min (132 atoms, 6 k-points, bands at 17 k-points) on 16 vCPUs (AMD EPYC), summing to 6.8 min.", "r²SCAN single point with band energies, 2 runs (44 atoms, bands at 1 k-point): 28 s (8 k-points) and 35 s (18 k-points) on 4 vCPUs (AMD EPYC).", "HSE06 single point with band energies (44 atoms, 8 k-points, bands at 1 k-point): 44 s on 16 vCPUs (AMD EPYC).", "HSE06 single point, 2 runs (88 atoms, cell with vacuum): 56 min (2 k-points) and 62 min (4 k-points) on 32 vCPUs (AMD EPYC).", "HSE06 single point (44 atoms, 4 k-points, cell with vacuum): 10 min on 16 vCPUs (AMD EPYC).", "Together these used 79 vCPU-hours.", "These runs were for 3 cuts of its faces together."]}}